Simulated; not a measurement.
{"formula": "Cu4ZrS4", "space_group": "I-42m", "property": "relaxed structure and formation energy", "method": {"name": "r²SCAN", "program": "dft", "known_error": "On compounds other than oxides and halides in our tests, it missed measured formation enthalpies by 0.06 eV per atom and volumes by 1.6% on average. Its competing phases and elements may have used any of our builds. Put on one zero, their energies agreed within 0.13 meV per atom in nine of ten, but about one magnetic run in fifty ended in another state."}, "notes": ["A learned potential took the relaxation's first steps, and DFT finished it. No distortion of lower symmetry was looked for, except any that an order of spins or orbitals brings, so the crystal may be unstable against one.", "The hull is built from a list of measured and predicted phases of these elements, in the same method. Most of those were relaxed by a learned potential and then loosely by DFT, which in a few left the potential's cell as it was.", "In our tests the cohesive energies of 22 transition metals missed by 0.4 eV per atom on average, and a compound carries its elements' errors in proportion.", "A label such as Cu1 counts that element's sites, in the structure's order.", "The formation energy is relative to fcc Cu, ω-Zr (lower in r²SCAN than its usual form) and orthorhombic S₈.", "Our list of phases has no other structure of this formula, so none was compared.", "r²SCAN puts Cu's and Ag's filled d levels too high, so such a compound's gap is typically 0.6 to 1.1 eV too narrow, and can close."], "structure": {"cell": {"a": 5.545, "c": 10.742}, "sites": [["Cu", "4c", 0, 0.5, 0], ["Cu", "4e", 0, 0, 0.2608], ["Zr", "2a", 0, 0, 0], ["S", "8i", 0.2486, 0.2486, 0.3719]], "relaxed_in": "r²SCAN", "before_relaxation": {"source": "a calculated one, made by putting other elements into a structure from the Materials Project or the Crystallography Open Database and relaxing it with the learned potential PET-OMat", "space_group": "I-42m", "cell": {"a": 5.559, "c": 10.817}, "sites": [["Cu", "4c", 0, 0.5, 0], ["Cu", "4e", 0, 0, 0.259], ["Zr", "2a", 0, 0, 0], ["S", "8i", 0.2487, 0.2487, 0.3723]]}}, "values": {"formation_energy_eV_per_atom": -0.703, "energy_above_hull_meV_per_atom": 59, "cohesive_energy_eV_per_atom": 4.38, "band_gap_eV": 1.92, "gap_is_direct": false, "least_direct_gap_eV": 2.01, "density_g_per_cm3": 4.76, "volume_Å3_per_atom": 18.35, "magnetic_order": "none", "dimensions_of_bonding": 3, "is_polar": false, "nearest_neighbours_Å": {"Cu–S": 2.29, "Zr–S": 2.4}, "neighbours": {"Cu1": "4 S at 2.40 Å and 2 Zr at 2.77 Å [CuS₄ tetrahedron]", "Cu2": "4 S (2 at 2.29 and 2 at 2.43 Å) and 1 Zr at 2.80 Å [CuS₄ tetrahedron, angles 108 to 117°]", "Zr": "4 S at 2.40 Å and 6 Cu (4 at 2.77 and 2 at 2.80 Å) [ZrS₄ tetrahedron]", "S": "4 Cu (1 at 2.29, 2 at 2.40 and 1 at 2.43 Å) and 1 Zr at 2.40 Å"}, "shortest_distances_of_other_pairs_Å": {"Cu–Cu": 3.78}, "lowest_mixture_of_other_formulas": [{"formula": "Cu2ZrS3", "space_group": "C2/m", "share_of_atoms": 0.667, "formation_energy_eV_per_atom": -1.032, "structure_is_by_analogy": true}, {"formula": "Cu3S2", "space_group": "P-42_1m", "share_of_atoms": 0.278, "formation_energy_eV_per_atom": -0.267, "structure_is_by_analogy": true}, {"formula": "Cu", "share_of_atoms": 0.056}], "energy_above_that_mixture_meV_per_atom": 59}, "notes_on_the_results": {"notes": ["Through its 4 S, Cu1 shares edges with 2 Zr, and corners with 12 Cu (Cu–S–Cu 108 to 110°). Through its 4 S, Cu2 shares an edge with 1 Zr, and corners with 12 Cu (Cu–S–Cu 108 to 113°) and 2 Zr. Through its 4 S, Zr shares edges with 6 Cu, and corners with 4 Cu.", "The relaxed crystal is itself among the listed phases, one built by analogy with a form of Cu₄TiS₄.", "No moments survive from a start with parallel spins.", "The band gap is indirect, from a point near k = (0.05, 0, 0) to the zone-boundary point k = (0, 0, 1). The least direct gap lies at a point near k = (0, 0, 0.26). Here k is in the reciprocal axes of the conventional cell."]}, "run_times": {"relaxation_and_ground_state": ["The learned potential PET-MAD, first guess at the structure, which DFT may not use (9 atoms): 30 s on 4 vCPUs (Intel Xeon).", "r²SCAN single point, 2 runs (9 atoms): 12 s (245 k-points) and 19 s (75 k-points, spin-polarised) on 4 vCPUs (Intel Xeon).", "r²SCAN relaxation (9 atoms, 75 k-points, 5 steps): 16 s on 4 vCPUs (Intel Xeon Platinum 8124M).", "r²SCAN single point with band energies, 4 runs (9 atoms, 75 k-points): from 5 s to 9 s (both of those: bands at 10 k-points) on 4 vCPUs, summing to 29 s.", "Together these used 7.1 vCPU-minutes."]}}